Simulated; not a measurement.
{"formula": "Ba2ZnAlF9", "space_group": "Pnma", "property": "refractive index and optical absorption", "method": {"name": "r²SCAN by independent particles, moved to HSE06's gap, without excitons, local fields, phonons or spin–orbit coupling", "program": "dft", "known_error": "In our tests on 54 crystals with direct gaps over 1.2 eV, it missed the refractive index measured below the gap by 3% on average, while Abbe numbers were about a quarter too high, and absorption near the edge was often only half the measured."}, "notes": ["The onsets rest on HSE06's gap, which is too narrow in such halides, and leave out excitons, which lower a real edge and so take back part of that error. In our tests on five, that gap lay from 1.5 eV under the measured edge of absorption to 0.3 above it.", "The remaining notes are on the crystal's structure and ground state.", "The gap of a halide in r²SCAN is typically 25 to 35% too narrow, by our tests."], "structure": {"cell": {"a": 17.698, "b": 5.543, "c": 7.365}, "sites": [["Ba", "4c", 0.0347, 0.25, 0.2133], ["Ba", "4c", 0.2834, 0.25, 0.437], ["Zn", "4c", 0.0907, 0.25, 0.7336], ["Al", "4c", 0.3751, 0.25, 0.9146], ["F", "4c", 0.1988, 0.25, 0.7265], ["F", "4c", 0.297, 0.25, 0.0645], ["F", "4c", 0.4626, 0.25, 0.7717], ["F", "8d", 0.0759, 0.5173, 0.5472], ["F", "8d", 0.0819, 0.5002, 0.9231], ["F", "8d", 0.1628, 0.5154, 0.2744]], "relaxed_in": "r²SCAN", "starting_structure": "a calculated one from the Materials Project"}, "values": {"refractive_index_at_long_wavelengths": 1.5, "electronic_permittivity": 2.24, "refractive_index_at_589_nm": 1.5, "birefringence_at_long_wavelengths": 0.002, "birefringence_at_589_nm": 0.002, "abbe_number": 110, "onset_of_direct_absorption_at_1_per_μm_eV": 8.9, "onset_above_band_gap_eV": 0.55, "onset_of_direct_absorption_at_10_per_μm_eV": 9.78, "direct_absorption_at_589_nm_per_μm": 0, "efficiency_of_an_ideal_solar_cell_0.5_μm_thick_by_direct_absorption_percent": 0.0}, "ground_state": {"method": "r²SCAN", "program": "dft", "energy_above_hull_meV_per_atom": 5, "magnetic_order": "none"}, "notes_on_the_results": {"notes": ["Every transition is moved up by 1.65 eV, which makes the least direct gap 8.36 eV, as in HSE06. That is also its band gap, to within 0.02 eV.", "The transition across r²SCAN's least direct gap, at Γ, is weak: its Kane energy 2|p|²/m is 0.06 eV, as a mean over polarisations (0.00 along a, 0.19 along b and 0.00 along c). That is summed over the 4 transitions within about 0.03 eV of the lowest. The first transition at that point whose mean Kane energy is 1 eV or more lies 0.64 eV higher.", "Direct absorption that is under 1 per μm, but can still matter in a thick piece, begins at the least direct gap of 8.36 eV.", "Some polarisation reaches 1 per μm at 8.60 eV, and at 9.05 eV all of them do, a spread of 0.45 eV. By axis, it is first reached at 8.60 eV along a, 8.97 eV along b and 9.05 eV along c.", "Up to 15 eV, the mean ε₂, smoothed by 0.1 eV, has a peak of 2.4 at 12.4 eV."]}, "run_times": {"this_property": ["HSE06 single point with band energies (52 atoms, 8 k-points, bands at 5 k-points): 33 s on 32 vCPUs (AMD EPYC).", "r²SCAN single point with independent-particle optics (52 atoms, 24 k-points, 12-point k-mesh for the optics, 412 bands, k·p interpolation between the k-points): 1.7 min on 16 vCPUs (AMD EPYC).", "r²SCAN single point with independent-particle optics (52 atoms, 24 k-points, 1 k-point for the optics, 155 empty bands): 43 s on 16 vCPUs (AMD EPYC).", "Together these used 57 vCPU-minutes."]}}